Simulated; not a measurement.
{"formula": "Ba3Al4O9", "space_group": "P-1", "property": "point defect", "of": {"defect": "Ba vacancy", "site": ["Ba", "2i", 0.3032, 0.2176, 0.4627]}, "method": {"name": "r²SCAN supercell at one k-point, searched from several starting structures in PBEsol, corrected for its size, and set against HSE06's band edges", "program": "VASP 6.6.1, with our DFT code for the band edges and the permittivity, and pydefect 0.10.1 for the correction", "known_error": "This sort of defect wasn't checked systematically, but donors' levels deeper than 0.1 eV were 0.4 eV from measured ones on average, and anion vacancies' 0.6 eV; formation energies were 0.5 eV off for Schottky and Frenkel pairs, nearly all in halides, and a like calculation of neutral oxygen vacancies was 0.8 eV off."}, "notes": ["The remaining notes are on the crystal's structure and ground state.", "The gap in r²SCAN is typically 20 to 30% too narrow, by our tests."], "caution": "Some of these results are doubtful; see the notes after them.", "values": {"stable_charges": null, "transition_levels": null, "formation_energy_with_fermi_level_at_valence_band_top_eV": null, "formation_energy_with_fermi_level_in_mid_gap_eV": null}, "structure": {"cell": {"a": 6.934, "b": 8.154, "c": 9.764, "alpha": 85.05, "beta": 73.61, "gamma": 73.7}, "sites": [["Ba", "2i", 0.0485, 0.0545, 0.1945], ["Ba", "2i", 0.1764, 0.5607, 0.1523], ["Ba", "2i", 0.3032, 0.2176, 0.4627], ["Al", "2i", 0.2607, 0.7221, 0.433], ["Al", "2i", 0.3338, 0.5581, 0.7323], ["Al", "2i", 0.414, 0.1848, 0.8057], ["Al", "2i", 0.4339, 0.8225, 0.9112], ["O", "2i", 0.0386, 0.7902, 0.371], ["O", "2i", 0.2044, 0.6995, 0.6196], ["O", "2i", 0.2317, 0.382, 0.7913], ["O", "2i", 0.2809, 0.0292, 0.8796], ["O", "2i", 0.2953, 0.6813, 0.8825], ["O", "2i", 0.3101, 0.2308, 0.1939], ["O", "2i", 0.3985, 0.5183, 0.3546], ["O", "2i", 0.4162, 0.7982, 0.0947], ["O", "2i", 0.4236, 0.8656, 0.3731]], "relaxed_in": "r²SCAN", "starting_structure": "a guess, made by putting other elements into another crystal's structure, and relaxing or resizing it with learned potentials"}, "ground_state": {"method": "r²SCAN", "program": "our DFT code", "energy_above_hull_meV_per_atom": 0, "magnetic_order": "none"}, "notes_on_the_results": {"notes": ["Charges from +2 to −2 were calculated, in a supercell of 96 atoms whose images lie 12.1 Å apart. There, at one mean-value k-point, away from Γ, VASP relaxed 33 defect structures with PBEsol, and then, with r²SCAN, the best at each charge that the defect held. A relaxation stops, often at its first step in the second functional, once it is predicted to gain under 4 meV more in the first or 8 meV in the second, and that gain is counted. One that runs out of steps may have up to 50 meV left. The size correction (after Kumagai and Oba) uses a static permittivity of 8.7 to 10.1 by axis. Of three sites it is on the one that is lowest at a charge of −2, by 0.27 and 0.43 eV in PBEsol. Its other charges were started only there, and on another site its levels may differ.", "The band edges are HSE06's, by our DFT code, 5.4 eV apart. Aligned by the mean electrostatic potential, HSE06's valence-band top lies 0.78 eV below r²SCAN's, and its conduction-band bottom 0.24 eV above r²SCAN's, whose gap is 4.40 eV with the supercell's settings. Unless it is said below, a deep level stays put while those edges move, so its depth changes by that edge's shift.", "The defect's levels aren't settled, since at a charge of +1 and −1 a run didn't finish or didn't settle.", "The study goes on without counting those runs of the defect, so none of the numbers below is settled. That leaves no calculated state at a charge of +1, though one there may be stable. It may lie far lower, so any formation energy below may be far too high, and any charge beyond those that were calculated is a guess. As the Fermi level rises through the gap, the defect's charge goes from 0 to −1, then −2. (0/−1) isn't settled: at a charge of 0, a further hole may well be held like the one before it, but this method can't show by how much. (−1/−2) lies 2.38 eV above the valence-band top and 3.04 eV below the conduction-band bottom: its hole traps itself on a single O (one with 1 Al and 2 Ba neighbours). That comes from the closed shell's own orbital, counted from the band edge, which avoids the self-interaction that spreads such a carrier. This level moves with that edge, so HSE06's shift is no part of its depth. It isn't known whether the defect can turn positive.", "At a charge of −2, its 5 nearest O (at first 2.48 to 2.89 Å away) move about 0.15 Å outwards. At a charge of −1 the defect has the trapped hole. 88% of its orbital is on one O. The O's bond to Al, of 1.71 Å, lengthens by 0.07 Å, and its 2 bonds to Ba, of 2.52 to 2.63 Å, lengthen by between 0.17 and 0.29 Å.", "Formation energy, not settled: 2.07 eV with the Fermi level in mid-gap (4.85 eV or less at the valence-band top and −3.35 eV at the conduction-band bottom), under the conditions of growth that favour the defect most, with a chemical potential, counted from the element at 0 K, of −4.69 eV for Ba, in equilibrium with O₂ gas at 1000 K and 1 bar and solid BaAl₂O₄ from the Materials Project. Under the conditions that favour it least, it costs 4.59 eV more. Where the energy is below zero, the defect would form until it had moved the Fermi level.", "At a charge of −1 the defect can capture an electron from the conduction-band bottom, which frees 3.04 eV. Its luminescence isn't settled, since its levels aren't, so these numbers are only for information. The atoms then move, by 4.6 amu^½ Å in mass-weighted distance, and give 1.19 eV to phonons, so the emission peaks at 1.84 eV. Of that relaxation, 0.38 eV is the correction for the cell's size, mostly for the ions' polarisation beyond it. The motion and its forces are only those within the cell. By the forces that set off that motion, the phonons' mean energy is 57 meV, and so the Huang–Rhys factor is 21. That makes the band 0.61 eV wide at half its height in the cold, and 0.68 eV at 300 K. The two states' parabolas cross 0.71 eV up, which is the classical barrier to capture without light. Any error in HSE06's gap passes into these energies.", "At a charge of +2, +1, 0 and −1 at least one starting structure didn't settle, or rearranged the whole cell, and is left out. At a charge of 0 or above, the vacancy's holes can bond the anions around it in many ways. So further starting structures brought those anions together, or moved one towards the empty site. The most promising new structures, if any, were also relaxed in r²SCAN, and count where it finds them clearly lower. A still lower one isn't ruled out.", "These further numbers aren't settled. A state at a charge of +2 isn't counted, since this method can't put a further, loosely held hole on the same footing as the trapped first one. If it is counted, then by r²SCAN's own states, at +2, 0 and −2, without the trapped one, (+2/0) lies 0.42 eV above the valence-band top, and (0/−2) lies 0.94 eV above the valence-band top."]}, "run_times": {"this_property": ["Our DFT code, r²SCAN single point (32 atoms, 24 k-points): 9 s on 16 vCPUs (AMD EPYC).", "Our DFT code, HSE06 single point with band energies (32 atoms, 12 k-points, bands at 1 k-point): 2.8 min on 16 vCPUs (AMD EPYC).", "Our DFT code, r²SCAN single point with band energies (32 atoms, 48 k-points, bands at 4 k-points): 15 s on 16 vCPUs (AMD EPYC).", "Our DFT code, r²SCAN DFPT Γ-point phonons, permittivity and Born charges with their ground state (32 atoms, 24 k-points, further k-points of its own for the field's response): 89 s on 16 vCPUs (AMD EPYC).", "pydefect, finite-size charge corrections, 28 runs: 2 to 5 s each on 4 vCPUs (AMD EPYC), summing to 77 s.", "Its runs, timed or not, include those on the perfect crystal, and any on an element, but not those behind its hull of competing phases."]}}